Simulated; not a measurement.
{"reaction": "MoCp(allyl)(CO)2 + H2 → Mo(allyl)H(CO)2 + CpH", "what": "Exchange of Cp in (allyl)dicarbonyl(cyclopentadienyl)molybdenum with H2, in the gas", "ligands": {"Cp": "cyclopentadienyl", "allyl": "allyl", "CO": "carbonyl"}, "about": "Each species is calculated as one uncharged molecule in vacuum, in its lowest form found, whatever its form in a real solid, liquid or vapour. Molecules are chosen to fill series, and some have never been made.", "method": {"program": "The DFT code, in Gaussian basis sets, with all electrons and scalar relativity (X2C).", "structures": "Shapes, conformers and spins were searched with the learned potential OrbMol-v2. The lowest few of each spin were then relaxed in PBE0-D3(BJ), which also gave the harmonic vibrations. That used x2c-TZVPPall on C and H, and the energies' basis on other atoms.", "energies": "Single points on those structures, each with a search for lower electronic states, in x2c-TZVPPall (quadruple zeta from K on) with added diffuse functions, and with no counterpoise correction. Open shells are unrestricted, and so is a singlet where that lowers it. Each species has the spin that is lowest in ωB97M-V, which is the main method. ωB97M(2) is a double hybrid. Its second-order term can fail badly for a partly filled d shell, above all in the first row.", "CCSD(T)": "On restricted Hartree–Fock orbitals, in x2c-TZVPPall, plus MP2's change on going to x2c-QZVPPall with added diffuse functions. Hf to Hg instead have cc-pwCVTZ-PP and cc-pwCVQZ-PP, with core potentials. The valence is correlated, with any shells just under it, and the rest is frozen. It isn't extrapolated to a complete basis.", "thermal_terms": "An ideal gas at 1 bar, of rigid rotors with PBE0-D3(BJ)'s unscaled harmonic vibrations. The entropy of modes under about 100 cm⁻¹ is damped by Grimme's formula. Only one conformer counts, so entropies and free energies of floppy molecules are rough. All the methods share these terms, and the spin–orbit shift.", "charges_and_bond_orders": "Intrinsic charges and spin populations come from the DFT code's own form of intrinsic atomic orbitals, and bond orders are Wiberg–Mayer indices in similar orbitals.", "spin_orbit_coupling": "Its shift is that of self-consistent two-component PBE0, in a triple-zeta basis with spin–orbit core potentials on heavy atoms. A light degenerate radical has its first-order lowering instead, and a free F, Cl or Br atom has its hydride's shift plus that lowering (an atom's from the DFT code's built-in PBE atom)."}, "check_against_measurements": "This reaction counts as unchecked, as the check had too few cases like it. On 30 measured exchange enthalpies (nearly all the mean, per ligand, of replacing all of a centre's halides, methyls or hydrides with HF or water), ωB97M-V is off by a mean of 5 kJ/mol (11%), and passes the marks that were set beforehand.", "check_of_the_search": "Of 139 random reactions that were searched again, with 2.5 times the effort and other random starts, 0 of 263 species and 2 of 32 saddles came out over 4 kJ/mol lower. The largest fall in a barrier was 41 kJ/mol (13%). The reaction enthalpies moved by a mean of 0.1 kJ/mol (0.04%). That leaves out 1 whose repeat hadn't ended.", "products_less_reactants": {"enthalpy_at_298_K_kJ_per_mol": {"ωB97M-V": 283.6, "PBE0-D3(BJ)": 276.5, "r²SCAN-D4": 276.3, "ωB97M(2)": 315.9, "CCSD(T)": 302.3}, "agreement": "The 5 values agree on its sign. They span 40 kJ/mol, or 14% of ωB97M-V's.", "its_parts_kJ_per_mol": {"ωB97M-V electronic energy": 279.7, "spin–orbit shift": -0.2, "PBE0-D3(BJ) zero-point energy": 8.9, "heating to 298 K": -4.8}, "PBE0-D3(BJ)_entropy_at_298_K_J_per_mol_K": 80, "ωB97M-V_Gibbs_energy_at_1_bar_kJ_per_mol": {"298 K": 260, "500 K": 243, "700 K": 227}, "D3(BJ)_dispersion's_part_of_PBE0's_value_kJ_per_mol": 17.5}, "barrier": {"path": "One step, in the reactant's spin, in which one molecule of the co-reactant binds to the centre, and passes a hydrogen to the leaving ligand's donor atom. No other mechanism was searched, and one may be faster. Oxidative addition followed by reductive elimination, a common path on a centre with d electrons to spare, wasn't searched.", "search": "It's the lowest found in 24 tries with the learned potential OrbMol-v2, refined in PBE0-D3(BJ). It was followed downhill to both sides in PBE0-D3(BJ) too.", "check_against_measurements": "This kind of step is unchecked, as the check had no such case. A check on 9 measured activation energies (of β-hydride elimination from alkyls of B, Al and Ga, and of the decay of SiH4, Si2H6 and GeH4) missed its marks, as only 5 gave a saddle in PBE0. With ωB97M-V added for such saddles, 9 of the same cases give one, and ωB97M-V is off by a mean of 10 kJ/mol (6.3%), and most on Si2H6, whose saddle lies under its products. Its changes between like molecules are 83% off, and too few are clear for a verdict.", "notes": ["In enthalpy the saddle lies below the separate products, so parting those takes more than this barrier."], "from_the_separate_reactants_to_the_saddle_without_tunnelling": {"enthalpy_at_298_K_kJ_per_mol": {"ωB97M-V": 241.1, "PBE0-D3(BJ)": 219.2, "r²SCAN-D4": 214.2, "ωB97M(2)": 252.5, "CCSD(T)": 245.7}, "agreement": "The 5 values agree on its sign. They span 38 kJ/mol, or 16% of ωB97M-V's.", "its_parts_kJ_per_mol": {"ωB97M-V electronic energy": 243.1, "spin–orbit shift": -0.1, "PBE0-D3(BJ) zero-point energy": 3.9, "heating to 298 K": -5.8}, "PBE0-D3(BJ)_entropy_at_298_K_J_per_mol_K": -104, "ωB97M-V_Gibbs_energy_at_1_bar_kJ_per_mol": {"298 K": 272, "500 K": 294, "700 K": 317}, "D3(BJ)_dispersion's_part_of_PBE0's_value_kJ_per_mol": -5.0}, "saddle_in_PBE0-D3(BJ)": {"imaginary_wavenumber_cm⁻¹": 849, "breaking": [{"bond": "H–H", "length_Å": 1.276, "order": 0.21}, {"bond": "Mo–C", "length_Å": 2.785, "order": 0.11}], "forming": [{"bond": "C–H", "length_Å": 1.318, "order": 0.52}, {"bond": "Mo–H", "length_Å": 1.782, "order": 0.46}], "moving_hydrogen's_intrinsic_charge_e": 0.15, "centre's_intrinsic_charge_e": 0.61, "atoms_Å": "Mo 0.000 0.000 0.000; C 2.200 0.436 1.652; C 0.844 0.847 2.049; C 0.654 2.114 1.513; C 1.906 2.589 0.992; C 2.863 1.636 1.176; H 2.706 -0.398 2.122; H 0.240 0.356 2.794; H -0.232 2.721 1.640; H 2.049 3.550 0.518; H 3.872 1.660 0.792; C -1.711 0.424 -1.441; C -1.976 0.976 -0.163; C -2.194 0.147 0.941; H -1.467 1.107 -2.247; H -2.234 -0.471 -1.754; H -1.827 2.041 -0.012; H -2.696 -0.803 0.812; H -2.279 0.591 1.925; C 0.115 -1.296 -1.433; O 0.199 -2.090 -2.258; C -0.365 -1.611 0.970; O -0.561 -2.596 1.535; H 1.579 0.181 -0.804; H 1.980 0.076 0.403"}}, "rates": {"method": "Transition-state theory for this one path, with no tunnelling or recrossing, for a free precursor molecule in 100 Pa of the co-reactant. It's capped where the step or its reverse would outrun the collisions of hard spheres 5 Å across. Oxidative addition followed by reductive elimination, a common path on a centre with d electrons to spare, wasn't searched. It's the forward rate alone, in the high-pressure limit, so a small molecule at a reactor's pressure can be far slower, and a surface far faster. The rates aren't checked against measurements, and an error of 10 kJ/mol changes one 8-fold at 300 °C. The methods share their entropies, whose error can be tenfold too, and isn't in the spread.", "200 °C": {"log10_of_the_rate_per_s": {"ωB97M-V": -22.2, "PBE0-D3(BJ)": -19.8, "r²SCAN-D4": -19.5, "ωB97M(2)": -23.9, "CCSD(T)": -22.7}, "spread_across_methods_in_powers_of_ten": 4.4, "in_ωB97M-V": {"set_by": "the saddle", "ΔH_kJ_per_mol": 239, "log10_of_the_prefactor_of_exp(−ΔH/RT)_per_s": 4.2}}, "300 °C": {"log10_of_the_rate_per_s": {"ωB97M-V": -17.5, "PBE0-D3(BJ)": -15.5, "r²SCAN-D4": -15.1, "ωB97M(2)": -18.6, "CCSD(T)": -17.9}, "spread_across_methods_in_powers_of_ten": 3.5, "in_ωB97M-V": {"set_by": "the saddle", "ΔH_kJ_per_mol": 238, "log10_of_the_prefactor_of_exp(−ΔH/RT)_per_s": 4.2}}, "400 °C": {"log10_of_the_rate_per_s": {"ωB97M-V": -14.2, "PBE0-D3(BJ)": -12.5, "r²SCAN-D4": -12.2, "ωB97M(2)": -15.1, "CCSD(T)": -14.6}, "spread_across_methods_in_powers_of_ten": 3.0, "in_ωB97M-V": {"set_by": "the saddle", "ΔH_kJ_per_mol": 238, "log10_of_the_prefactor_of_exp(−ΔH/RT)_per_s": 4.2}}}, "species": [{"species": "MoCp(allyl)(CO)2", "name": "(allyl)dicarbonyl(cyclopentadienyl)molybdenum", "formula": "C10H10MoO2", "spin": "singlet", "spins_tried": ["singlet", "triplet", "quintet"], "starts_relaxed": {"by the learned potential": 46, "by DFT, until clearly higher": 7}, "in_PBE0-D3(BJ)": {"bonds_to_the_centre": [{"ligand": "Cp", "count": 1, "binds": "by 5 of its 5 possible donor atoms", "distances_Å": {"Mo–C": [2.303, 2.338, 2.339, 2.393, 2.394]}, "sum_of_those_bonds'_orders": 1.21, "ligand's_intrinsic_charge_e": -0.25}, {"ligand": "allyl", "count": 1, "binds": "by 3 of its 3 possible donor atoms", "distances_Å": {"Mo–C": [2.205, 2.315, 2.316]}, "sum_of_those_bonds'_orders": 1.35, "ligand's_intrinsic_charge_e": -0.17}, {"ligand": "CO", "count": 2, "distances_Å": {"Mo–C": 1.937}, "bond_order": 1.12, "relaxed_force_constant_N_per_m": 322, "ligand's_intrinsic_charge_e": -0.11}], "angles_degrees": {"C–Mo–C": [80], "C–Mo–Cp": [121], "C–Mo–allyl": [97], "Cp–Mo–allyl": [129]}, "centre's_charge_e": {"intrinsic": 0.64, "Bader": 1.33}, "dipole_moment_D": 4.24, "highest_filled_level_eV": -5.75, "orbital_gap_eV": 4.95, "zero_point_energy_kJ_per_mol": 456.1, "entropy_at_298_K_J_per_mol_K": 458, "strongest_harmonic_infrared_bands_[cm⁻¹,km/mol]": [[502, 28], [645, 29], [820, 74], [1997, 912], [2060, 1062]], "atoms_Å": "Mo 0.000 0.000 0.000; C 1.358 0.510 1.834; C 0.423 1.566 1.759; C 0.624 2.248 0.536; C 1.684 1.617 -0.151; C 2.143 0.537 0.650; H 1.470 -0.181 2.654; H -0.319 1.807 2.505; H 0.061 3.100 0.185; H 2.088 1.917 -1.105; H 2.966 -0.120 0.418; C -1.770 0.519 -1.398; C -2.136 0.545 -0.038; C -2.109 -0.656 0.698; H -1.693 1.457 -1.935; H -2.049 -0.332 -2.006; H -2.279 1.492 0.470; H -2.409 -1.579 0.218; H -2.291 -0.618 1.765; C 0.401 -0.692 -1.765; O 0.667 -1.097 -2.810; C 0.057 -1.898 0.388; O 0.117 -3.023 0.626"}}, {"species": "H2", "name": "hydrogen", "formula": "H2", "smiles": "[H][H]", "spin": "singlet"}, {"species": "Mo(allyl)H(CO)2", "name": "(allyl)dicarbonylhydridomolybdenum", "formula": "C5H6MoO2", "spin": "singlet", "spins_tried": ["singlet", "triplet", "quintet"], "electronic_energies_of_other_low_spins_over_this_one_kJ_per_mol": {"triplet": {"ωB97M-V": 33.8, "PBE0-D3(BJ)": 38.3, "r²SCAN-D4": 38.5, "ωB97M(2)": 50.1}}, "starts_relaxed": {"by the learned potential": 58, "by DFT, until clearly higher": 9}, "in_PBE0-D3(BJ)": {"bonds_to_the_centre": [{"ligand": "allyl", "count": 1, "binds": "by 3 of its 3 possible donor atoms", "distances_Å": {"Mo–C": [2.193, 2.234, 2.351]}, "sum_of_those_bonds'_orders": 1.41, "ligand's_intrinsic_charge_e": -0.21}, {"ligand": "H", "count": 1, "distances_Å": {"Mo–H": 1.741}, "bond_order": 0.73, "relaxed_force_constant_N_per_m": 184, "ligand's_intrinsic_charge_e": -0.26}, {"ligand": "CO", "count": 2, "distances_Å": {"Mo–C": 1.916}, "bond_order": 1.16, "relaxed_force_constant_N_per_m": 333, "ligand's_intrinsic_charge_e": -0.02}], "angles_degrees": {"C–Mo–C": [79], "C–Mo–H": [77, 104], "C–Mo–allyl": [98, 106], "H–Mo–allyl": [158]}, "centre's_charge_e": {"intrinsic": 0.57, "Bader": 1.3}, "dipole_moment_D": 4.62, "highest_filled_level_eV": -6.26, "orbital_gap_eV": 3.75, "zero_point_energy_kJ_per_mol": 247.7, "entropy_at_298_K_J_per_mol_K": 395, "strongest_harmonic_infrared_bands_[cm⁻¹,km/mol]": [[452, 21], [687, 64], [1795, 261], [2000, 924], [2083, 922]], "atoms_Å": "Mo 0.000 0.000 0.000; C 0.778 1.357 1.595; C 1.002 1.926 0.311; C 1.868 1.300 -0.590; H 1.603 0.916 2.142; H 0.021 1.814 2.225; H 0.333 2.709 -0.046; H 1.901 1.643 -1.618; H 2.763 0.801 -0.241; H -1.493 -0.875 -0.188; C -0.073 -1.100 1.567; O -0.051 -1.770 2.498; C 1.340 -1.302 -0.403; O 2.147 -2.102 -0.596"}}, {"species": "CpH", "name": "cyclopentadiene", "formula": "C5H6", "smiles": "C1=CCC=C1", "spin": "singlet"}], "run_times": ["search over shapes, conformers and spins, with the learned potential OrbMol-v2, 4 runs (2 to 23 atoms): 10 to 282 s each on 4 vCPUs (AMD EPYC, Intel Xeon).", "PBE0-D3(BJ) relaxations and vibrations, in the DFT code (23 atoms): 680 s on 16 vCPUs (AMD EPYC).", "single points in four functionals, with PBE0's charges and bond orders, in the DFT code, 2 runs (23 to 25 atoms): 126 to 296 s each on 16 vCPUs (AMD EPYC).", "PBE0-D3(BJ) relaxations and vibrations, in the DFT code, 2 runs (2 to 11 atoms): 3 to 23 s each on 4 vCPUs (AMD EPYC).", "single points in four functionals, with PBE0's charges and bond orders, in the DFT code, 2 runs (2 to 11 atoms): 10 to 40 s each on 4 vCPUs (AMD EPYC).", "PBE0-D3(BJ) relaxations and vibrations, in the DFT code (14 atoms): 791 s on 8 vCPUs (AMD EPYC).", "single points in four functionals, with PBE0's charges and bond orders, in the DFT code, 2 runs (14 atoms): 138 to 267 s each on 8 vCPUs (AMD EPYC).", "PBE0 single points without and with spin–orbit coupling, in the DFT code, 2 runs (23 to 25 atoms): 23 to 24 s each on 8 vCPUs (AMD EPYC).", "CCSD(T) in a triple-zeta basis, and MP2 in a quadruple-zeta one, in the DFT code, 2 runs (23 to 25 atoms): 44 to 48 s each on one H200.", "PBE0 single points without and with spin–orbit coupling, in the DFT code, 3 runs (2 to 14 atoms): 3 to 16 s each on 4 vCPUs (AMD EPYC).", "CCSD(T) in a triple-zeta basis, and MP2 in a quadruple-zeta one, in the DFT code (2 atoms): 3 s on 4 vCPUs (AMD EPYC).", "CCSD(T) in a triple-zeta basis, and MP2 in a quadruple-zeta one, in the DFT code (14 atoms): 213 s on 16 vCPUs (AMD EPYC).", "CCSD(T) in a triple-zeta basis, and MP2 in a quadruple-zeta one, in the DFT code (11 atoms): 24 s on 8 vCPUs (AMD EPYC).", "search for the saddle point, with the learned potential OrbMol-v2 (25 atoms): 609 s on 4 vCPUs (AMD EPYC).", "PBE0-D3(BJ) saddle search and vibrations, in the DFT code (25 atoms): 586 s on 16 vCPUs (AMD EPYC)."]}